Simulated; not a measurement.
{"formula": "CsCdP3O9", "space_group": "Pnma", "property": "refractive index and optical absorption", "method": {"name": "r²SCAN by independent particles, moved to HSE06's gap, without excitons, local fields, phonons or spin–orbit coupling", "program": "dft", "known_error": "In our tests on 54 crystals with direct gaps over 1.2 eV, it missed the refractive index measured below the gap by 3% on average, while Abbe numbers were about a quarter too high, and absorption near the edge was often only half the measured."}, "notes": ["The onsets share the error of HSE06's gap. In our tests on 19 crystals other than halides to which it gave over 6 eV, HSE06 missed the measured gap, mostly an edge of absorption, by 0.65 eV on average, and was usually too narrow.", "The remaining notes are on the crystal's structure and ground state.", "The gap in r²SCAN is typically 20 to 30% too narrow, by our tests."], "values": {"refractive_index_at_long_wavelengths": 1.55, "electronic_permittivity": 2.41, "refractive_index_at_589_nm": 1.56, "refractive_index_at_589_nm_by_polarisation": {"along a": 1.57, "along b": 1.56, "along c": 1.57}, "birefringence_at_long_wavelengths": 0.016, "birefringence_at_589_nm": 0.016, "abbe_number": 76, "onset_of_direct_absorption_at_1_per_μm_eV": 7.49, "onset_above_band_gap_eV": 1.07, "onset_of_direct_absorption_at_10_per_μm_eV": 8.1, "direct_absorption_at_589_nm_per_μm": 0, "efficiency_of_an_ideal_solar_cell_0.5_μm_thick_by_direct_absorption_percent": 0.0}, "structure": {"cell": {"a": 9.622, "b": 7.533, "c": 12.69}, "sites": [["Cs", "4c", 0.1141, 0.25, 0.0838], ["Cd", "4c", 0.4857, 0.25, 0.7212], ["P", "4c", 0.2042, 0.25, 0.5412], ["P", "8d", 0.2479, 0.0517, 0.3506], ["O", "4c", 0.0966, 0.25, 0.6237], ["O", "4c", 0.293, 0.25, 0.3159], ["O", "4c", 0.3553, 0.25, 0.5681], ["O", "8d", 0.121, 0.049, 0.8679], ["O", "8d", 0.1431, 0.5143, 0.2744], ["O", "8d", 0.1735, 0.0852, 0.4624]], "relaxed_in": "r²SCAN", "starting_structure": "a measured one from the Crystallography Open Database"}, "ground_state": {"method": "r²SCAN", "program": "dft", "energy_above_hull_meV_per_atom": 0, "magnetic_order": "none"}, "notes_on_the_results": {"notes": ["Every transition is moved up by 1.16 eV, which makes the least direct gap 6.58 eV, as in HSE06. The band gap in HSE06 is 6.42 eV, and without phonons nothing is absorbed between the two.", "The transition across r²SCAN's least direct gap, at Γ, is forbidden or nearly so: its Kane energy 2|p|²/m is under 0.01 eV. The first transition at that point whose mean Kane energy is 1 eV or more lies 1.28 eV higher.", "Direct absorption that is under 1 per μm, but can still matter in a thick piece, begins at the least direct gap of 6.58 eV.", "Some polarisation reaches 1 per μm at 7.39 eV, and at 7.66 eV all of them do, a spread of 0.27 eV. By axis, it is first reached at 7.39 eV along a, 7.48 eV along b and 7.66 eV along c.", "Up to 14 eV, the mean ε₂, smoothed by 0.1 eV, has a peak of 2.6 at 11.6 eV."]}, "run_times": {"this_property": ["HSE06 single point with band energies (56 atoms, 8 k-points, bands at 4 k-points): 39 s on 32 vCPUs (AMD EPYC).", "r²SCAN single point with independent-particle optics (56 atoms, 24 k-points, 382 bands, k·p interpolation between the k-points): 68 s on 16 vCPUs (AMD EPYC).", "r²SCAN single point with independent-particle optics (56 atoms, 24 k-points, 1 k-point for the optics, 113 empty bands): 37 s on 16 vCPUs (AMD EPYC).", "Together these used 49 vCPU-minutes."]}}